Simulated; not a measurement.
{"formula": "KAsSe2", "space_group": "Cc", "property": "an insulator's quasiparticle gap, as photoemission measures it", "method": {"name": "G₀W₀, starting from the crystal as relaxed in r²SCAN+rVV10", "program": "dft", "settings": {"start": "PBE"}, "as_run": ["G₀W₀ from PBE, by the DFT code, on the structure that r²SCAN+rVV10 relaxed in the DFT code, with the screening's full dependence on frequency and without spin–orbit coupling or phonons."], "by_quantity": ["band gap, least direct gap: G₀W₀ from PBE"], "in_general": "One step of many-body perturbation theory corrects a starting functional's band edges for screened exchange and correlation. Excitons, phonons and spin–orbit coupling, which usually lower absorption edges, are left out. Started from r²SCAN it averaged 0.1 eV above 24 simple solids' measured gaps, and started from HSE06 0.3, scattering by 0.2. From r²SCAN, shallow filled d levels left gaps too narrow, by 1.4 eV in CuCl and 0.5 in ZnO, probably partly because our basis is incomplete. The DFT code calculates the quasiparticle levels. Our own scripts extrapolate them in plane waves and k-points, interpolate the corrections onto the crystal's denser bands, and for heavy atoms may estimate spin–orbit coupling from its effect in r²SCAN.", "caveats": ["One step of GW depends on its start. From PBE it usually leaves gaps too narrow, most with shallow filled d levels, or where it more than doubles PBE's gap.", "It is sometimes given in P1, a subgroup of this structure's Cc."]}, "notes": ["G₀W₀ from PBE, by the DFT code, on the structure that r²SCAN+rVV10 relaxed in the DFT code, with the screening's full dependence on frequency and without spin–orbit coupling or phonons."], "caution": "Some of these results are doubtful; see the notes after them.", "structure": {"cell": {"a": 7.72, "b": 10.449, "c": 12.673, "beta": 108.74}, "sites": [["K", "4a", 0, 0.028, 0], ["K", "4a", 0.0606, 0.2808, 0.7653], ["As", "4a", 0.014, 0.4275, 0.4419], ["As", "4a", 0.0683, 0.3412, 0.173], ["Se", "4a", 0.3057, 0.4881, 0.2085], ["Se", "4a", 0.3557, 0.2259, 0.004], ["Se", "4a", 0.3409, 0.0529, 0.7416], ["Se", "4a", 0.3773, 0.1285, 0.4764]], "relaxed_in": "r²SCAN+rVV10", "starting_structure": "a calculated one from the Materials Project"}, "values": {"band_gap_by_G₀W₀_from_PBE_in_eV": 2.65, "least_direct_gap_by_G₀W₀_from_PBE_in_eV": 2.73, "excess_of_the_least_direct_gap_over_the_band_gap_by_G₀W₀_from_PBE_in_eV": 0.09}, "notes_on_the_results": {"notes": ["Band gap by G₀W₀: 2.65 eV, indirect, from a point near k = (0, 0.35, 0) to a point near k = (0.05, 1, −0.21). The least direct gap is 2.73 eV, at a point near k = (0.05, 1, −0.23). Here k is in the reciprocal axes of the conventional cell.", "In PBE, G₀W₀'s two edge states lie 1.53 eV apart. With bare exact exchange in place of PBE's exchange and correlation they would lie 7.5 eV apart, so screening takes back 4.9 eV. The quasiparticles' weights Z are 0.73 at the top and 0.77 at the bottom.", "Convergence: 12 k-points, with the screening and the empty bands cut off at 100 eV, give an unconverged 2.58 eV. Extrapolating the mesh, from 4 and 12 points, changes that by +0.01 eV. Extrapolating the basis, by runs with harder PAW files and cutoffs of up to 260 eV on a coarser mesh, and by a remainder that is fitted to higher cutoffs in small cells, changes it by +0.05 eV. An edge lies between the mesh's points, where the correction is interpolated. The numerical error is about ±0.06 eV, mostly from the basis.", "Spin–orbit coupling narrows r²SCAN's gap by 0.08 eV."], "on_the_method": {"caveats": ["An edge lies between the mesh's points, where the correction is interpolated. The numerical error is about ±0.06 eV, mostly from the basis."], "uncertainty_of_the_calculation": {"band gap": "0.06 eV"}}}, "run_times": {"this_calculation": ["G₀W₀@PBE quasiparticle energies with their ground state, 3 runs (16 atoms): from 2.5 min (2 k-points, 1,211 bands, 100 eV screening cutoff) to 8.8 min (2 k-points, 1,295 bands, 105 eV screening cutoff) on 4 vCPUs (AMD EPYC), summing to 16 min.", "G₀W₀@PBE quasiparticle energies with their ground state, 2 runs (16 atoms): 4.5 min (2 k-points, 2,441 bands, 165 eV screening cutoff) and 14 min (12 k-points, 1,211 bands, 100 eV screening cutoff) on 16 vCPUs.", "G₀W₀@PBE quasiparticle energies with their ground state (16 atoms, 2 k-points, 4,720 bands, 260 eV screening cutoff): 7.9 min on 60 vCPUs (AMD EPYC).", "r²SCAN+rVV10 single point with band energies (16 atoms, 24 k-points, bands at 4 k-points): 32 s on 4 vCPUs (Intel Xeon).", "r²SCAN single point (16 atoms, 24 k-points): 16 s on 4 vCPUs (AMD EPYC).", "r²SCAN single point (16 atoms, 75 k-points): 11 s on 16 vCPUs (AMD EPYC).", "r²SCAN single point with band energies, 2 runs (16 atoms, 24 k-points): 17 s (bands at 80 k-points) and 19 s (bands at 58 k-points) on 16 vCPUs (AMD EPYC).", "r²SCAN single point with band energies, 2 runs (16 atoms, 24 k-points): 18 s (bands at 5 k-points) and 21 s (bands at 10 k-points) on 4 vCPUs (AMD EPYC).", "r²SCAN+SOC single point with band energies (16 atoms, 24 k-points, with a search for the band edges over many further k-points): 78 s on 16 vCPUs (Intel Xeon).", "Together these used 15 vCPU-hours."]}}